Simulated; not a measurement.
{"formula": "SrGeIrO6", "space_group": "P-31c", "property": "Bader charges", "method": {"name": "r²SCAN, with Bader's analysis of the density", "program": "our DFT code", "known_error": "In our tests on over 100 crystals, our DFT code's and VASP's mean charges of an element differed by 0.01 e in the median, and by about 0.3 e at most, in perchlorates, where our DFT code's match a calculation with all the electrons."}, "notes": ["A Bader charge is not an oxidation state: in a salt it's usually smaller, and in an alloy it also counts how the atoms share the space.", "Our own script averages the atoms' charges, and gives any maximum of the density on a bond between two like atoms of a non-metal or metalloid to those atoms.", "The values leave out spin–orbit coupling.", "The remaining notes are on the crystal's structure and ground state.", "The magnetic orders were compared without spin–orbit coupling, which is strong on Ir, and can change which is lowest.", "r²SCAN can choose the wrong magnetic order, or give one to a crystal that really has none."], "caution": "The crystal's structure or ground state is in some doubt; see the notes after the results.", "values": {"mean_charges_e": {"Sr": 1.71, "Ge": 2.51, "Ir": 2.27, "O": -1.08}, "mean_basin_volumes_Å3": {"Sr": 17.6, "Ge": 6.2, "Ir": 10.8, "O": 14.4}}, "structure": {"cell": {"a": 5.082, "c": 10.805}, "sites": [["Sr", "2b", 0, 0, 0], ["Ge", "2c", "1/3", "2/3", 0.25], ["Ir", "2d", "2/3", "1/3", 0.25], ["O", "12i", 0.0042, 0.3779, 0.1524]], "relaxed_in": "r²SCAN", "starting_structure": "a calculated one from the Alexandria database"}, "ground_state": {"method": "r²SCAN", "program": "our DFT code", "energy_above_hull_meV_per_atom": 4, "magnetic_order": "antiferromagnetic", "kind_of_order_is_decided_in_this_method": false}, "notes_on_the_results": {"notes": ["The remaining notes are on the crystal's structure and ground state.", "The magnetic order is undecided, since the states that were compared may fill their orbitals differently.", "Without a U, the gap in r²SCAN of a compound with moments on an open d shell can be several times too narrow."]}, "run_times": {"this_property": ["Our DFT code, r²SCAN single point with Bader charges (36 atoms, 90 k-points, spin-polarised): 77 s on 16 vCPUs (AMD EPYC)."]}}